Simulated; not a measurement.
{"title": "Diffusion of Zn through β-Ta, as an interstitial", "series": ["Guests in β-Ta, between the sites", "Zn in elemental metals, between the sites"], "method": "Plane-wave PAW DFT in our DFT code, in a neutral periodic cell of the ideal crystal, of fixed size, at 0 K, with no zero-point energy or spin–orbit coupling. The learned potential PET-OMat-S 1.0 proposed starting structures, and gives none of the values. r²SCAN relaxed them with quicker settings: a 2×2×2 k-mesh, a smearing of 0.2 eV, coarser grids, larger cores for a host's late metals, and plane waves that fade out around 390 eV. r²SCAN's energies are single points at those structures, on a 5×5×5 mesh (interpolated from a coarser one) with that cutoff at 390 eV and a search for lower electronic and magnetic states, and are extrapolated from a smearing of 0.1 eV to none. PBEsol, RPBE and optB86b-vdW gave single points on the coarse mesh, with spin only where r²SCAN has moments and with those structures stretched to each one's own lattice, and take r²SCAN's correction for the mesh. Tantalum has 13 valence electrons.", "search": "The potential found 15 forms and tried 79 paths between them. r²SCAN then made 22 relaxations, screened the saddles that could matter by single points, and made 16 climbing-image elastic bands, from bent starts. No saddle's vibrations were calculated. The search lets the guest push out a host atom that stays near, but adds no other defect to the ideal crystal. This is diffusion through the perfect lattice, while in a real film grain boundaries are often much faster.", "definitions": "The migration barrier is the highest saddle of the lowest path found on which the guest can travel without end, over the defect's lowest form. The highest saddle over the guest's own element is the solution energy plus the barrier. The guest comes from hexagonal close-packed Zn. A relaxation volume is by how much the defect would swell the crystal at a fixed shape (which the bulk modulus also assumes), and directions are on the conventional cell's three axes.", "known_errors": "Against measurements, the main method's activation energies, by the lower of both routes, were 24% off on average (0.28 eV, and at worst 56% too low, for Ni in Zr) for 5 fast diffusers in Ti and Zr. Differences between guests in one host were off by 0.26 eV, which is 26% of their mean size, and 6 of the 6 over 0.3 eV had the right sign. That misses our mark for the values. The barrier wasn't checked apart from the other terms. In tests, a final mesh 1.6 times as dense moved 9 barriers by 0.01 eV on average (0.4% of their size, and 0.03 eV at most), and 21 vacancies' formation energies by 0.03 eV on average (1.4% of their size, and 0.13 eV at most). Cells of twice the size moved 14 barriers by 0.09 eV on average (3.0% of their size, and 0.39 eV at most), and 12 vacancies' formation energies by 0.07 eV on average (2.3% of their size, and 0.29 eV at most). VASP in our DFT code's place moved 7 barriers by 0.01 eV on average (0.3% of their size, and 0.02 eV at most), and 4 vacancies' formation energies by 0.01 eV on average (0.3% of their size, and 0.02 eV at most). The search can miss a lower path or form. Of 53 routes that a test searched again, twice as hard and with other potentials, 4 ended with a saddle or a resting form over 0.1 eV lower, and 2 with one that much higher, by up to 23% of the barrier. ", "host": {"name": "β-Ta", "structure": "σ type (the β phase)", "space_group": "P4_2/mnm (136)", "r²SCAN lattice constants, Å": [10.209, 10.209, 5.304], "r²SCAN bulk modulus, GPa": 203, "supercell": "120 sites, at least 14.44 Å from their images"}, "values": {"migration barrier, eV": {"r²SCAN": 0.91, "PBEsol": 0.89, "RPBE": 0.82, "optB86b-vdW": 0.87}, "solution energy, eV": {"r²SCAN": 2.79, "PBEsol": 2.81, "RPBE": 2.85, "optB86b-vdW": 2.77}, "highest saddle over the guest's own element, eV": {"r²SCAN": 3.7, "PBEsol": 3.7, "RPBE": 3.67, "optB86b-vdW": 3.65}, "highest saddle over the guest on a host's site, eV": {"r²SCAN": 3.7, "PBEsol": 3.75, "RPBE": 3.56, "optB86b-vdW": 3.66}, "directions": "That barrier is for travel along [0 0 1] or any equivalent.", "migration barrier in all three dimensions, eV": {"r²SCAN": 1.06, "PBEsol": 1.0, "RPBE": 0.95, "optB86b-vdW": 0.99}, "agreement": "r²SCAN, PBEsol, RPBE and optB86b-vdW put the migration barrier from 0.82 to 0.91 eV, a spread of 10% of r²SCAN's value."}, "rates": {"about": "Each is log₁₀ of a rate in s⁻¹, as ν exp(−E/kT) with that functional's energy. ν is 2 THz, the frequency in a sine-shaped well of the limiting hop's r²SCAN height, length and mass. That leaves out the entropy and the number of equivalent hops, which can add two or more decades, and an error of 0.1 eV is 0.75 decades at 400 °C.", "one interstitial's passages over the highest saddle": {"100 °C": {"r²SCAN": 0.0, "PBEsol": 0.3, "RPBE": 1.2, "optB86b-vdW": 0.5}, "400 °C": {"r²SCAN": 5.5, "PBEsol": 5.6, "RPBE": 6.1, "optB86b-vdW": 5.8}, "800 °C": {"r²SCAN": 8.0, "PBEsol": 8.1, "RPBE": 8.4, "optB86b-vdW": 8.2}}}, "the lowest form, in r²SCAN": {"form": "The guest lies off the sites, 1.56 Å from the nearest. Empty or shared site: Ta (1.6 Å from the guest). An atom of Ta lies off the sites, 2.35 Å from the guest.", "guest's nearest atoms' distances, Å": {"Ta": [2.35, 2.4, 2.4, 2.51, 2.59]}, "guest's Bader charge, e": -0.97, "guest's Bader volume, Å³": 15.3, "guest's moment, μB": 0.0, "relaxation volume, Å³": 17.0, "atoms around the guest (x y z from it, Å)": "Ta 1.47 1.47 -1.09; Ta -2.32 0.16 0.60; Ta 0.16 -2.32 0.60; Ta 1.17 1.17 1.89; Ta -0.96 -0.96 -2.21; Ta -1.22 2.85 0.52; Ta 2.85 -1.23 0.52; Ta -1.55 1.73 -2.12; Ta 1.74 -1.56 -2.12; Ta -0.90 -0.90 3.11"}, "the highest saddle, in r²SCAN": {"on a hop in which": "the guest moves 3.42 Å and an atom of Ta moves 1.37 Å", "guest's nearest atoms' distances, Å": {"Ta": [2.34, 2.36, 2.4, 2.51, 2.53, 3.01, 3.01]}, "guest's Bader charge, e": -0.98, "guest's Bader volume, Å³": 15.1, "guest's moment, μB": 0.0, "relaxation volume, Å³": 19.1, "atoms around the guest (x y z from it, Å)": "Ta 1.51 1.78 0.12; Ta -1.49 -0.78 -1.66; Ta -1.61 0.52 1.70; Ta 0.63 -1.77 1.67; Ta 1.74 -1.30 -1.29; Ta -1.82 2.08 -1.19; Ta 1.08 1.30 -2.50; Ta 1.12 1.32 2.74; Ta -2.04 -2.29 1.40; Ta -0.42 -3.23 -1.24"}, "path": {"about": "Energies here are r²SCAN's with the quicker settings, over form A, which is the lowest with the final ones. These hops can be repeated without end, and each round advances the guest by 5.3 Å along [0 0 1] on average.", "forms": {"A": {"energy, eV": 0.0, "form": "The guest lies off the sites, 1.56 Å from the nearest. Empty or shared site: Ta (1.6 Å from the guest). An atom of Ta lies off the sites, 2.35 Å from the guest."}, "B": {"energy, eV": 0.06, "form": "The guest lies off the sites, 1.75 Å from the nearest."}, "C": {"energy, eV": 0.37, "form": "The guest lies off the sites, 0.75 Å from the nearest. Empty or shared sites: Ta (0.8 Å from the guest), Ta (3.4 Å from the guest). An atom of Ta (2.5 Å from the guest) lies off the sites, 2.46 Å from an atom of Ta. An atom of Ta (3.9 Å from the guest) lies off the sites, 2.46 Å from an atom of Ta."}}, "hops": [{"from": "A", "to": "B", "in which": "the guest moves 3.42 Å and an atom of Ta moves 1.37 Å", "top, eV": 0.93}, {"from": "B", "to": "A", "in which": "the guest moves 3.42 Å and an atom of Ta moves 1.37 Å", "top, eV": 0.93}, {"from": "A", "to": "C", "in which": "the guest moves 2.01 Å and an atom of Ta moves 1.78 Å", "top, eV": 0.69}, {"from": "C", "to": "A", "in which": "the guest moves 2.67 Å and an atom of Ta moves 1.84 Å", "top, eV": 0.69}]}, "run_times": ["r²SCAN relaxation of the perfect supercell, in our DFT code (120 atoms): 214 s on 16 vCPUs (AMD EPYC).", "r²SCAN single points at the full cutoff, on the fine mesh with a search for lower electronic states, and on the coarse mesh, in our DFT code (120 atoms): 1,332 s on 16 vCPUs (Intel Xeon).", "single points in PBEsol, RPBE, optB86b-vdW, in our DFT code (120 atoms): 271 s on 8 vCPUs (AMD EPYC).", "relaxations of a reference crystal or molecule in each functional, in our DFT code, 6 runs (1 to 30 atoms): 5 to 141 s each on 8 vCPUs (AMD EPYC).", "a search for forms and paths with the learned potential PET-OMat-S 1.0, which only proposes structures (121 atoms): 1,447 s on 8 vCPUs (AMD EPYC).", "a stretch of the search for the lowest path, which is many r²SCAN relaxations and elastic bands, in our DFT code (121 atoms): 913 s on one H100.", "r²SCAN single points at the full cutoff, on the fine mesh with a search for lower electronic states, and on the coarse mesh, in our DFT code, 5 runs (121 atoms): 41 to 46 s each on one H100.", "single points in PBEsol, RPBE, optB86b-vdW, in our DFT code (121 atoms): 30 s on one H100."]}